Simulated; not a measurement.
{"formula": "HgZnSeS", "space_group": "R3m", "property": "Bader charges", "method": {"name": "r²SCAN+rVV10, with Bader's analysis of the density", "program": "our DFT code", "known_error": "In our tests on over 100 crystals, our DFT code's and VASP's mean charges of an element differed by 0.01 e in the median, and by about 0.3 e at most, in perchlorates, where our DFT code's match a calculation with all the electrons."}, "notes": ["A Bader charge is not an oxidation state: in a salt it's usually smaller, and in an alloy it also counts how the atoms share the space.", "Our own script averages the atoms' charges, and gives any maximum of the density on a bond between two like atoms of a non-metal or metalloid to those atoms.", "The values leave out spin–orbit coupling.", "The remaining notes are on the crystal's structure and ground state.", "Without spin–orbit coupling, a narrow gap in r²SCAN+rVV10 of a compound of Sb, Te, Hg or Tl can be too wide as well as too narrow."], "values": {"mean_charges_e": {"Hg": 0.55, "Zn": 0.87, "Se": -0.72, "S": -0.7}, "mean_basin_volumes_Å3": {"Hg": 24.9, "Zn": 14.5, "Se": 31.0, "S": 25.3}}, "structure": {"cell": {"a": 4.069, "c": 20.016}, "sites": [["Hg", "3a", 0, 0, 0], ["Zn", "3a", 0, 0, 0.4971], ["Se", "3a", 0, 0, 0.8687], ["S", "3a", 0, 0, 0.3819]], "relaxed_in": "r²SCAN+rVV10", "starting_structure": "a calculated one from the Alexandria database"}, "ground_state": {"method": "r²SCAN+rVV10", "program": "our DFT code", "energy_above_hull_meV_per_atom": 84, "magnetic_order": "none"}, "run_times": {"this_property": ["Our DFT code, r²SCAN+rVV10 single point with Bader charges (4 atoms, 500 k-points): 15 s on 4 vCPUs (AMD EPYC)."]}}